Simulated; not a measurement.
{"formula": "LaGe", "space_group": "Cmcm", "property": "Raman spectrum", "method": {"name": "harmonic modes at Γ, from force constants by perturbation theory in r²SCAN", "program": "The DFT code, with our own scripts for the modes and their symmetries", "known_error": "In our tests on 8 metals, half of 23 measured Raman lines were met within 2.1%, but three were 13 to 15% off."}, "notes": ["Only a few kinds of bond are examined in naming a mode's motion, so it may also stretch others.", "The lines' areas aren't calculated.", "The k-points can move a metal's low modes far: in our tests a denser mesh raised one by half in one metal, and made a large imaginary one real in another."], "caution": "Some of these results are doubtful; see the notes after them.", "values": {"lines_allowed_by_symmetry": 12, "strongest_line_cm-1": null, "strongest_line_percent_of_area": null, "strongest_line_efficiency_1e-9_per_cm_per_sr": null, "total_efficiency_1e-9_per_cm_per_sr": null, "lines": [{"frequency_cm-1": 76, "symmetry": "B3g", "kinetic_energy_and_motion": "La 53%, Ge 47%"}, {"frequency_cm-1": 85, "symmetry": "Ag", "kinetic_energy_and_motion": "La 81%, Ge 19%"}, {"frequency_cm-1": 95, "symmetry": "B1g", "kinetic_energy_and_motion": "La 71%, Ge 29%"}, {"frequency_cm-1": 108, "symmetry": "B3g", "kinetic_energy_and_motion": "La 80%, Ge 20%"}, {"frequency_cm-1": 108, "symmetry": "B1g", "kinetic_energy_and_motion": "La 100%"}, {"frequency_cm-1": 110, "symmetry": "Ag", "kinetic_energy_and_motion": "La 90%"}, {"frequency_cm-1": 128, "symmetry": "B3g", "kinetic_energy_and_motion": "Ge 93%"}, {"frequency_cm-1": 129, "symmetry": "Ag", "kinetic_energy_and_motion": "Ge 80%, La 20%; stretches Ge–Ge"}, {"frequency_cm-1": 144, "symmetry": "B2g", "kinetic_energy_and_motion": "Ge 100%"}, {"frequency_cm-1": 154, "symmetry": "B3g", "kinetic_energy_and_motion": "La 61%, Ge 39%"}, {"frequency_cm-1": 166, "symmetry": "B1g", "kinetic_energy_and_motion": "Ge 70%, La 30%"}, {"frequency_cm-1": 181, "symmetry": "Ag", "kinetic_energy_and_motion": "Ge 90%; stretches Ge–Ge"}], "optical_modes_by_where_symmetry_allows_them": {"Raman": "4Ag + 3B1g + B2g + 4B3g", "infrared": "3B1u + 3B2u + 2B3u", "neither Raman nor infrared": "Au"}}, "structure": {"cell": {"a": 4.582, "b": 13.888, "c": 6.773}, "sites": [["La", "4c", 0, 0.0465, 0.25], ["La", "4c", 0, 0.7736, 0.25], ["Ge", "8f", 0, 0.4005, 0.0566]], "relaxed_in": "r²SCAN", "starting_structure": "a measured one from the Crystallography Open Database"}, "ground_state": {"method": "r²SCAN", "program": "dft", "energy_above_hull_meV_per_atom": 0, "magnetic_order": "none"}, "notes_on_the_results": {"notes": ["In r²SCAN the crystal has no gap, so any laser would be in resonance.", "A separate calculation of its harmonic spectrum, by frozen waves, found no imaginary mode at its own wavevectors."]}, "run_times": {"this_property": ["r²SCAN DFPT Γ-point phonons with their ground state (8 atoms, 432 k-points): 6.3 min on 16 vCPUs (AMD EPYC)."]}}